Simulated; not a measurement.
{"formula": "CaYMg17", "space_group": "R3m", "property": "relaxed structure and formation energy", "method": {"name": "r²SCAN", "program": "dft", "known_error": "On alloys and other crystals with few anions or none in our tests, it missed measured formation enthalpies by 0.05 eV per atom and volumes by 1.5% on average. Its competing phases and elements may have used any of our builds. Put on one zero, their energies agreed within 0.13 meV per atom in nine of ten, but about one magnetic run in fifty ended in another state."}, "notes": ["A learned potential took the relaxation's first steps, and DFT finished it. No distortion of lower symmetry was looked for, except any that an order of spins or orbitals brings, so the crystal may be unstable against one.", "The hull is built from a list of measured and predicted phases of these elements, in the same method. Most of those were relaxed by a learned potential and then loosely by DFT, which in a few left the potential's cell as it was.", "In our tests the cohesive energies of 22 transition metals missed by 0.4 eV per atom on average, and a compound carries its elements' errors in proportion.", "The states at the Fermi level are averaged over about 0.1 eV.", "A label such as Mg1 counts that element's sites, in the structure's order.", "The formation energy is relative to fcc Ca, hcp Y (ferromagnetic in r²SCAN, unlike the real metal; the moments lower that metal by about 40 meV per Y atom) and hcp Mg.", "Our list of phases has no other structure of this formula, so none was compared."], "values": {"formation_energy_eV_per_atom": -0.028, "energy_above_hull_meV_per_atom": 14, "cohesive_energy_eV_per_atom": 1.89, "band_gap_eV": 0.0, "states_at_fermi_level_per_eV_per_atom": 0.42, "unenhanced_sommerfeld_coefficient_mJ_per_K2_per_mol_of_atoms": 0.99, "density_g_per_cm3": 1.94, "volume_Å3_per_atom": 24.39, "magnetic_order": "none", "dimensions_of_bonding": 3, "is_polar": true, "nearest_neighbours_Å": {"Mg–Mg": 2.94, "Y–Mg": 3.5, "Ca–Mg": 3.6}, "neighbours": {"Ca": "19 Mg at 3.60 to 3.95 Å", "Y": "19 Mg at 3.50 to 4.05 Å", "Mg1": "13 Mg at 3.03 to 3.46 Å and 1 Y at 3.50 Å", "Mg2": "13 Mg at 3.03 to 3.45 Å and 1 Ca at 3.60 Å", "Mg3": "9 Mg at 2.94 to 3.23 Å, 1 Ca at 3.73 Å and 2 Y at 3.76 and 4.05 Å", "Mg4": "10 Mg at 2.97 to 3.15 Å, 1 Y at 3.85 Å and 1 Ca at 3.95 Å [icosahedron]", "Mg5": "9 Mg at 2.94 to 3.31 Å, 1 Y at 3.71 Å and 2 Ca at 3.86 and 3.95 Å [distorted icosahedron]", "Mg6": "10 Mg at 2.97 to 3.46 Å, 1 Y at 3.58 Å and 1 Ca at 3.60 Å"}, "lowest_mixture_of_other_formulas": [{"formula": "Mg", "share_of_atoms": 0.605}, {"formula": "Y2Mg7", "space_group": "Cmcm", "share_of_atoms": 0.237, "formation_energy_eV_per_atom": -0.092, "structure_is_by_analogy": true}, {"formula": "CaMg2", "space_group": "P6_3/mmc", "share_of_atoms": 0.158, "formation_energy_eV_per_atom": -0.131, "structure_is_from": "the Materials Project"}], "energy_above_that_mixture_meV_per_atom": 14}, "structure": {"cell": {"a": 10.276, "c": 15.201}, "sites": [["Ca", "3a", 0, 0, 0.0005], ["Y", "3a", 0, 0, 0.334], ["Mg", "3a", 0, 0, 0.5645], ["Mg", "3a", 0, 0, 0.7635], ["Mg", "9b", 0.1655, 0.8345, 0.1507], ["Mg", "9b", 0.1656, 0.8344, 0.4972], ["Mg", "9b", 0.1719, 0.8281, 0.846], ["Mg", "18c", 0.0315, 0.3633, 0.3314]], "relaxed_in": "r²SCAN", "before_relaxation": {"source": "a calculated one from the Alexandria database", "space_group": "R3m", "cell": {"a": 10.305, "c": 15.259}, "sites": [["Ca", "3a", 0, 0, 0], ["Y", "3a", 0, 0, 0.3351], ["Mg", "3a", 0, 0, 0.564], ["Mg", "3a", 0, 0, 0.7647], ["Mg", "9b", 0.1634, 0.8366, 0.1498], ["Mg", "9b", 0.1648, 0.8352, 0.4971], ["Mg", "9b", 0.1712, 0.8288, 0.8473], ["Mg", "18c", 0.0322, 0.364, 0.3315]]}}, "notes_on_the_results": {"notes": ["The relaxed crystal is itself among the listed phases, one from Alexandria.", "No moments survive from a start with parallel spins."]}, "run_times": {"relaxation_and_ground_state": ["The learned potential PET-MAD, first guess at the structure, which DFT may not use (19 atoms): 12 s on 4 vCPUs (AMD EPYC).", "r²SCAN single point, 2 runs (19 atoms): 20 s (80 k-points, light settings) and 43 s (3×3×3 k-mesh, spin-polarised) on 4 vCPUs (AMD EPYC).", "r²SCAN single point, 2 runs (19 atoms): 13 s (80 k-points, spin-polarised, light settings) and 18 s (200 k-points) on 16 vCPUs (AMD EPYC).", "r²SCAN relaxation (19 atoms, 108 k-points, 4 steps): 13 s on 16 vCPUs (AMD EPYC).", "r²SCAN single point with band energies (19 atoms, 108 k-points, bands at 69 k-points): 23 s on 16 vCPUs (AMD EPYC).", "Together these used 23 vCPU-minutes."]}}